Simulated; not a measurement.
{"formula": "Ba3In2", "space_group": "P4_32_12", "property": "electric field gradients and quadrupole couplings", "method": {"name": "r²SCAN", "program": "dft", "known_error": "In our tests on 74 crystals, none a known magnet or with a U, 83 quadrupole couplings lay typically 10% from the measured ones, but small ones can be far off, and in four salts with nearly degenerate d orbitals Fe's Mössbauer splittings were mostly 1.6 to 3 times too large."}, "notes": ["The gradients are for atoms at rest. Vzz is the tensor's principal value of largest size. A coupling is the size of eQVzz/h, for the isotope's tabulated quadrupole moment Q (Stone, IAEA, INDC(NDS)-0833, 2021). A site's number counts its element's sites in the structure's order.", "Spin–orbit coupling is left out, which can move the gradients at and beside In. In our tests it moved some heavy elements' by next to nothing, and Bi's in Bi₂Se₃ by over half.", "The gradients are those of the magnetic state, whose order, uneven filling of the orbitals or slight distortion can give a site a gradient or an asymmetry that the structure's symmetry forbids. Where it makes a site's atoms differ, the largest is given. An NQR line leaves out the hyperfine field of that order, which would split it."], "caution": "Some of these results are doubtful; see the notes after them.", "values": {"sites": {"Ba1": {"Vzz_1e21_V_per_m2": -6.81, "asymmetry": 0.19, "isotope": "137Ba", "quadrupole_coupling_size_MHz": 38.8, "highest_NQR_line_MHz": 19.5}, "Ba2": {"Vzz_1e21_V_per_m2": 7.29, "asymmetry": 0.47, "isotope": "137Ba", "quadrupole_coupling_size_MHz": 41.6, "highest_NQR_line_MHz": 21.5}, "In": {"Vzz_1e21_V_per_m2": 4.77, "asymmetry": 0.88, "Vzz_axis": "at right angles to c", "isotope": "115In", "quadrupole_coupling_size_MHz": 89.0, "highest_NQR_line_MHz": 13.9}}}, "structure": {"cell": {"a": 6.732, "c": 18.637}, "sites": [["Ba", "4a", 0.1666, 0.1666, 0], ["Ba", "8b", 0.0723, 0.3446, 0.3902], ["In", "8b", 0.0821, 0.1718, 0.7933]], "relaxed_in": "r²SCAN", "starting_structure": "a guess, made by putting other elements into another crystal's structure, and relaxing or resizing it with learned potentials"}, "ground_state": {"method": "r²SCAN", "program": "dft", "energy_above_hull_meV_per_atom": 3, "magnetic_order": "ferromagnetic", "kind_of_order_is_decided_in_this_method": false}, "notes_on_the_results": {"notes": ["By Löwdin's projections, In's p orbital along the axis of Vzz holds 0.74 electrons, and the two across it 0.79 each on average. These counts move charge from anions to cations, so they compare only between sites with like neighbours, and to about 0.03 electron. In our tests an imbalance of under 0.2 electron followed the gradient poorly.", "At Ba1 and Ba2, a coarser mesh of k-points may change the gradient by up to a quarter, or by 0.04 × 10²¹ V/m² where it is small.", "Where the asymmetry is near 1, Vzz's sign and axis say little.", "The remaining notes are on the crystal's structure and ground state.", "Learned potentials relaxed some other structures of this formula and put them higher, and DFT didn't calculate them, so one may still be lower.", "The magnetic order is undecided, since the lowest states are too close to rank with confidence. DFT often gives a metal weak moments that the real one lacks, so this one's may not be real."]}, "run_times": {"this_property": ["r²SCAN single point with electric field gradients, 2 runs (20 atoms, spin-polarised): 2.4 min (256 k-points) and 3.6 min (128 k-points) on 16 vCPUs.", "r²SCAN single point (20 atoms, 128 k-points, spin-polarised): 1.9 min on 16 vCPUs (AMD EPYC).", "Together these used 2.1 vCPU-hours."]}}